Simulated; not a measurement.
{"formula": "KCuGa2Cl8", "space_group": "P-3", "property": "orbital make-up of the electronic states", "method": {"name": "r²SCAN+rVV10, with Löwdin's projections of the states", "program": "our DFT code", "known_error": "In our tests on 61 crystals, our DFT code and VASP agreed within 0.05 eV on a centre and 1 point on a share nine times in ten, but another choice of orbitals often changes a share by 10 to 60% of itself, and typically moves a centre by 0.1 eV, or by 0.3 for an early metal's d and 0.7 for a metal's p."}, "notes": ["Our DFT code projects the states on free atoms' orbitals, made orthogonal by Löwdin's method, and our own script averages over energy, so counts and shares are approximate.", "A shell's centre is the mean energy of the middle 80% of its filled states, over all its element's atoms, and its marks are the means around their 10% and 90% points. Its count includes its share of the bonds, so a formally empty shell has one too.", "Energies are from the valence-band top, and states are counted down to −12 eV, or −17 for K 3p, Ga 4s, Ga 4p and Cl 3p. A shell may have gaps between its marks, so its centre is a mean and needn't be a level. Weight in a distant band can pull a mark far out, and the centre too.", "The shares of the highest filled and the lowest empty state are means over any states that are degenerate with them. Those within 0.3 eV can differ, since a flatter band nearby can outweigh that state.", "The remaining notes are on the crystal's structure and ground state.", "r²SCAN binds monovalent Cu in halides too weakly against divalent Cu and the metal, by 0.3 to 0.5 eV for each Cu atom in our tests against measurement. So it makes the real CuCl, CuBr and CuI unstable, and halides with less Cu too stable.", "r²SCAN+rVV10 puts Cu's and Ag's filled d levels too high, so such a compound's gap is typically 1 to 2 eV too narrow, and can close."], "caution": "Some of these results are doubtful; see the notes after them.", "values": {"filled_shells": {"K 3p": {"electrons_per_atom": 6.0, "centre_eV": -14.05, "lower_mark_eV": -14.1, "upper_mark_eV": -14.0}, "Cu 3d": {"electrons_per_atom": 9.9, "centre_eV": -0.48, "lower_mark_eV": -2.0, "upper_mark_eV": 0.0}, "Ga 4s": {"electrons_per_atom": 0.8, "centre_eV": -9.18, "lower_mark_eV": -16.9, "upper_mark_eV": -6.8}, "Ga 4p": {"electrons_per_atom": 1.3, "centre_eV": null, "lower_mark_eV": null, "upper_mark_eV": -4.1}, "Cl 3p": {"electrons_per_atom": 5.4, "centre_eV": -4.01, "lower_mark_eV": -6.2, "upper_mark_eV": -2.9}}, "shares_within_0.3_eV_of_the_valence_band_top_percent": {"Cu 3d": 82, "Cl 3p": 15, "Ga 4p": 1, "the rest": 2}, "shares_within_0.3_eV_of_the_conduction_band_bottom_percent": {"Ga 4s": 35, "Cl 3p": 24, "Ga 4p": 1, "the rest": 40}, "shares_of_the_highest_filled_state_percent": {"Cu 3d": 80, "Cl 3p": 17, "Ga 4s": 1, "the rest": 2}, "shares_of_the_lowest_empty_state_percent": {"Ga 4s": 33, "Cl 3p": 21, "the rest": 46}}, "structure": {"cell": {"a": 6.203, "c": 8.775}, "sites": [["K", "1a", 0, 0, 0], ["Cu", "1b", 0, 0, 0.5], ["Ga", "2d", "1/3", "2/3", 0.2556], ["Cl", "2d", "1/3", "2/3", 0.0066], ["Cl", "6g", 0.0015, 0.3238, 0.3296]], "relaxed_in": "r²SCAN+rVV10", "starting_structure": "a calculated one from the Alexandria database"}, "ground_state": {"method": "r²SCAN+rVV10", "program": "our DFT code", "energy_above_hull_meV_per_atom": 28, "magnetic_order": "none"}, "notes_on_the_results": {"notes": ["Part of Ga 4p lies far down, among the s bands, which pull its lower mark down to −16.1 eV, and can pull its centre too, which comes out at −7.86 eV, so neither is given as a value.", "The highest energy at which K 3p holds most of the states is −14.03 eV, and the next band begins 6.05 eV above that.", "The rest of the states lies in shells that aren't named, such as most elements' outer s, or in no orbital, as between the atoms. At the conduction-band bottom it is so large that the named shells are a poor description. Most metals' empty p shells aren't projected on, so their neighbours' counts and shares take in part of that weight."]}, "run_times": {"this_property": ["Our DFT code, r²SCAN+rVV10 single point with density of states (12 atoms, 75 k-points, 847-point k-mesh for the density of states): 25 s on 16 vCPUs (Intel Xeon)."]}}